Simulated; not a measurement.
{"formula": "La6PtSn2", "space_group": "P-62m", "property": "a calculation that gave no result", "of": {"calculation": "a slab", "settings": {"faces": 3, "most_electrons": 2100, "hybrid_electrons": 1200, "states": true, "thickness": 12, "hybrid": false}, "face": "(0 0 0 1)"}, "method": {"name": "a slab, for the crystal as relaxed in r²SCAN", "program": "dft"}, "notes": ["The remaining notes are on the crystal's structure and ground state.", "r²SCAN can give a metal moments that are too large, or that the real one lacks, and can choose the wrong order."], "caution": "The crystal's structure or ground state is in some doubt; see the notes after the results.", "structure": {"cell": {"a": 8.725, "c": 4.403}, "sites": [["La", "3f", 0.4105, 0, 0], ["La", "3g", 0.7588, 0, 0.5], ["Pt", "1a", 0, 0, 0], ["Sn", "2d", "1/3", "2/3", 0.5]], "relaxed_in": "r²SCAN", "starting_structure": "a calculated one from the Alexandria database"}, "ground_state": {"method": "r²SCAN", "program": "dft", "energy_above_hull_meV_per_atom": 32, "magnetic_order": "antiferromagnetic", "kind_of_order_is_decided_in_this_method": false}, "notes_on_the_results": {"notes": ["The slab of (0 0 0 1) gave no values. A run needed more time or memory than it was given.", "The remaining notes are on the crystal's structure and ground state.", "The magnetic order is undecided, since the lowest states are too close to rank with confidence.", "In its magnetic order, a distortion shifts atoms by up to 0.02 Å, which is averaged out in the structure that is given."]}, "run_times": {"this_calculation": ["The learned potential PET-OMat, first guess at the structure, which DFT may not use (18 atoms): 9 s on 4 vCPUs (AMD EPYC).", "The learned potential PET-OMat, screening and relaxations of candidate slabs, 3 runs (at most 96 atoms): from 28 s (1 face) to 4.2 min (10 faces) on 16 vCPUs (AMD EPYC), summing to 5.9 min.", "r²SCAN relaxation in a fixed cell, 3 runs (spin-polarised, cell with vacuum): from 4.0 min (18 atoms, 45 k-points, 7 steps) to 21 min (36 atoms, 27 k-points, 9 steps) on 16 vCPUs (AMD EPYC), summing to 43 min.", "r²SCAN single point, 6 runs (spin-polarised): from 2.7 min (18 atoms, 91 k-points, cell with vacuum) to 16 min (36 atoms, 52 k-points, cell with vacuum) on 16 vCPUs (AMD EPYC), summing to 40 min.", "r²SCAN relaxation in a fixed cell, with its SCF unconverged (72 atoms, 18 k-points, spin-polarised, cell with vacuum): 2.1 h on 32 vCPUs (AMD EPYC).", "r²SCAN relaxation in a fixed cell, with its SCF unconverged (54 atoms, 15 k-points, spin-polarised, cell with vacuum): 5.1 h on 16 vCPUs (Intel Xeon).", "r²SCAN relaxation in a fixed cell, out of memory, 2 runs (spin-polarised, cell with vacuum): 4 s (54 atoms, 15 k-points) and 7 s (72 atoms, 18 k-points) on 32 vCPUs (Intel Xeon).", "r²SCAN relaxation in a fixed cell, unfinished (72 atoms, 18 k-points, spin-polarised, cell with vacuum): 5.0 h on 32 vCPUs (Intel Xeon).", "r²SCAN relaxation in a fixed cell, unfinished (54 atoms, 15 k-points, spin-polarised, cell with vacuum): 10 h on 16 vCPUs (AMD EPYC).", "Together these used 493 vCPU-hours."]}}